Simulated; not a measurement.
{"formula": "Sc2IrAuC", "space_group": "P4/mmm", "property": "relaxed structure and formation energy", "method": {"name": "r²SCAN", "program": "dft", "known_error": "On alloys and other crystals with few anions or none in our tests, it missed measured formation enthalpies by 0.05 eV per atom and volumes by 1.5% on average. Its competing phases and elements may have used any of our builds. Put on one zero, their energies agreed within 0.13 meV per atom in nine of ten, but about one magnetic run in fifty ended in another state."}, "notes": ["A learned potential took the relaxation's first steps, and DFT finished it. No distortion of lower symmetry was looked for, except any that an order of spins or orbitals brings, so the crystal may be unstable against one.", "The values with spin–orbit coupling rest on a further run, with no atom moved. All the others leave it out.", "The hull is built from a list of measured and predicted phases of these elements, in the same method. Most of those were relaxed by a learned potential and then loosely by DFT, which in a few left the potential's cell as it was.", "In our tests the cohesive energies of 22 transition metals missed by 0.4 eV per atom on average, and a compound carries its elements' errors in proportion.", "The states at the Fermi level are averaged over about 0.1 eV.", "Our list of phases has no other structure of this formula, so none was compared."], "structure": {"cell": {"a": 4.611, "c": 3.827}, "sites": [["Sc", "2e", 0, 0.5, 0.5], ["Ir", "1a", 0, 0, 0], ["Au", "1c", 0.5, 0.5, 0], ["C", "1b", 0, 0, 0.5]], "relaxed_in": "r²SCAN", "before_relaxation": {"source": "a calculated one from the Alexandria database", "space_group": "P4/mmm", "cell": {"a": 4.622, "c": 3.87}, "sites": [["Sc", "2e", 0, 0.5, 0.5], ["Ir", "1a", 0, 0, 0], ["Au", "1c", 0.5, 0.5, 0], ["C", "1b", 0, 0, 0.5]]}}, "values": {"formation_energy_eV_per_atom": -0.767, "energy_above_hull_meV_per_atom": 82, "cohesive_energy_eV_per_atom": 6.01, "band_gap_eV": 0.0, "states_at_fermi_level_per_eV_per_atom": 0.26, "unenhanced_sommerfeld_coefficient_mJ_per_K2_per_mol_of_atoms": 0.61, "density_g_per_cm3": 10.02, "volume_Å3_per_atom": 16.27, "magnetic_order": "none", "formation_energy_with_spin_orbit_eV_per_atom": -0.775, "band_gap_with_spin_orbit_eV": 0.0, "states_at_fermi_level_with_spin_orbit_per_eV_per_atom": 0.26, "dimensions_of_bonding": 3, "is_polar": false, "nearest_neighbours_Å": {"Ir–C": 1.91, "Sc–C": 2.31, "Sc–Au": 3.0}, "neighbours": {"Sc": "2 C at 2.31 Å (180° apart), 4 Ir at 3.00 Å, 4 Au at 3.00 Å and 4 Sc at 3.26 Å", "Ir": "2 C at 1.91 Å (180° apart), 8 Sc at 3.00 Å and 4 Au at 3.26 Å", "Au": "8 Sc at 3.00 Å and 4 Ir at 3.26 Å [cuboctahedron]", "C": "2 Ir at 1.91 Å (180° apart) and 4 Sc at 2.31 Å [CIr₂Sc₄ octahedron]"}, "shortest_distances_of_other_pairs_Å": {"Ir–Ir": 3.83, "Au–Au": 3.83}, "lowest_mixture_of_other_formulas": [{"formula": "Sc3IrC4", "space_group": "C2/m", "share_of_atoms": 0.4, "formation_energy_eV_per_atom": -0.627, "structure_is_from": "the Materials Project"}, {"formula": "ScAu2", "space_group": "I4/mmm", "share_of_atoms": 0.3, "formation_energy_eV_per_atom": -0.874, "structure_is_from": "the Materials Project"}, {"formula": "ScIr", "space_group": "Pm-3m", "share_of_atoms": 0.3, "formation_energy_eV_per_atom": -1.122, "structure_is_from": "the Materials Project"}], "energy_above_that_mixture_meV_per_atom": 82}, "notes_on_the_results": {"notes": ["The formation energy is relative to hcp Sc (ferromagnetic in r²SCAN, unlike the real metal; the moments lower that metal by about 40 meV per Sc atom), fcc Ir, fcc Au and graphite.", "No lower state came from starting with parallel spins."]}, "run_times": {"relaxation_and_ground_state": ["The learned potential PET-MAD, first guess at the structure, which DFT may not use (5 atoms): 13 s on 4 vCPUs (AMD EPYC).", "r²SCAN single point, 5 runs (5 atoms): from 6 s (384 k-points, light settings) to 11 s (1,134 k-points) on 4 vCPUs (AMD EPYC), summing to 41 s.", "r²SCAN relaxation, 2 runs (5 atoms): 10 s (448 k-points, 4 steps) and 16 s (1,134 k-points, 3 steps) on 4 vCPUs (AMD EPYC).", "r²SCAN single point with band energies (5 atoms, 504 k-points, bands at 246 k-points): 15 s on 4 vCPUs (AMD EPYC).", "r²SCAN single point with density of states (5 atoms, 250 k-points, 2,000-point k-mesh for the density of states): 8 s on 4 vCPUs (AMD EPYC).", "r²SCAN+SOC single point with density of states (5 atoms, 250 k-points, 2,000-point k-mesh for the density of states): 12 s on 16 vCPUs (AMD EPYC).", "Together these used 10 vCPU-minutes."]}}